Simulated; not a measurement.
{"formula": "MoBr6", "space_group": "R-3", "property": "spin–orbit splittings at the band edges", "method": {"name": "r²SCAN with spin–orbit coupling", "program": "dft", "known_error": "In our tests on 11 semiconductors with no atom heavier than tellurium, r²SCAN's split-off energies were typically 5% under the measured ones (in Carrier and Wei, arXiv:cond-mat/0403409), while its gaps are usually too narrow, and its spin splittings have had only one test against measurement (Sakano et al., arXiv:1205.3005)."}, "notes": ["The bands, and so the gap, were made self-consistent with spin–orbit coupling, with no atom moved.", "The crystal has an inversion, which with time reversal keeps every level twofold, so no band's spins are split."], "caution": "The crystal's structure or ground state is in some doubt; see the notes after the results.", "values": {"r²SCAN_gap_without_the_coupling_eV": 0.4, "r²SCAN_gap_with_the_coupling_eV": 0.25, "valence_top_at": "Γ", "conduction_bottom_at": "Γ", "valence_spin_splitting_meV": 0, "valence_spin_splitting_coefficient_α_eV_Å": 0, "conduction_spin_splitting_meV": 0, "conduction_spin_splitting_coefficient_α_eV_Å": 0}, "structure": {"cell": {"a": 6.327, "c": 17.281}, "sites": [["Mo", "3a", 0, 0, 0], ["Br", "18f", 0.0017, 0.3194, 0.082]], "relaxed_in": "r²SCAN+rVV10", "starting_structure": "a calculated one from the Open Quantum Materials Database"}, "ground_state": {"method": "r²SCAN+rVV10", "program": "dft", "energy_above_hull_meV_per_atom": 2, "magnetic_order": "none"}, "notes_on_the_results": {"notes": ["Without the coupling, the valence edge at Γ has three levels within 161 meV. With it, the second pair of levels there lies 119 meV lower than the first, and the third 648 meV lower. The closest fit to one threefold level has a split-off energy of 575 meV. That doesn't count as a value, since the coupling may have carried them past the other edge.", "Without the coupling, the conduction edge isn't a threefold level that lies clear of the other bands, so it gets no split-off energy.", "The remaining notes are on the crystal's structure and ground state.", "In r²SCAN+rVV10, a gap as narrow as this crystal's is often half the real one, or less."]}, "run_times": {"this_property": ["r²SCAN single point, 2 runs (7 atoms): 5 s (4×4×4 k-mesh) and 11 s (6×6×6 k-mesh) on 4 vCPUs (Intel Xeon).", "r²SCAN single point with band energies (7 atoms, 5×5×5 k-mesh, bands at 145 k-points): 5 s on 16 vCPUs (Intel Xeon).", "r²SCAN single point with band energies (7 atoms, 5×5×5 k-mesh, bands at 3 k-points): 8 s on 4 vCPUs (Intel Xeon).", "r²SCAN+SOC single point with band energies (7 atoms, 98 k-points, with a search for the band edges over many further k-points): 13 s on 16 vCPUs (Intel Xeon).", "Together these used 6.4 vCPU-minutes."]}}